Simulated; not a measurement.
{"formula": "Ba2Cu3AmO6", "space_group": "P4/mmm", "property": "magnetic ground state among collinear orders", "method": {"name": "r²SCAN", "program": "dft", "known_error": "On compounds of Ce, Yb and the actinides in our tests, it told rightly whether a magnet has a net moment or is an antiferromagnet in 29 of 41, and gave moments to 30 of 43 that have no magnetic order."}, "notes": ["The moments are spins alone, and a site's is that within a sphere whose radius is about 0.4 of its atom's shortest bond.", "A label such as Cu2 counts that element's sites, in the structure's order.", "The values with spin–orbit coupling rest on a further run, with no atom moved and the spins started along c. All the others leave it out.", "Nearly all the compounds of Am from which the hull is built are copies of like elements' compounds, so a missing competing phase is likelier than usual.", "r²SCAN binds monovalent Cu in oxides too weakly against divalent Cu and the metal, by about 0.1 eV for each Cu atom in our test against measurement. So it makes Cu₂O unstable against CuO and Cu, though the real one is stable.", "A partly filled 5f shell has several states in r²SCAN, and a calculation can end in one that is up to 0.1 eV per atom above the lowest, with another gap and another ranking of the magnetic orders. In our tests against measurement, r²SCAN bound trivalent americium too weakly, by about 0.8 eV for each Am atom, and tetravalent by 0.4. So it can make americium divalent where it really isn't.", "The moments on americium are the spins alone, without the orbital moment. In trivalent americium, the usual kind, the orbital moment cancels the spin, so americium may really have no moment.", "The fillings of the 5f orbitals in these states weren't compared, so some of the difference between them may not be a coupling of the spins.", "r²SCAN puts the filled 5f levels of americium too high and the empty ones too low, which can close a gap.", "Without a U, r²SCAN can turn an insulating oxide or halide with moments into a metal.", "r²SCAN can give a metal moments that are too large, or that the real one lacks, and can choose the wrong order."], "caution": "Some of these results are doubtful; see the notes after them.", "structure": {"cell": {"a": 3.88, "c": 11.913}, "sites": [["Ba", "2g", 0, 0, 0.192], ["Cu", "1c", 0.5, 0.5, 0], ["Cu", "2h", 0.5, 0.5, 0.3614], ["Am", "1b", 0, 0, 0.5], ["O", "2h", 0.5, 0.5, 0.1508], ["O", "4i", 0, 0.5, 0.3751]], "relaxed_in": "r²SCAN", "starting_structure": "a guess, made by putting other elements into another crystal's structure, with its cell estimated from like compounds, by learned potentials and a fit to DFT's volumes"}, "values": {"magnetic_order": "antiferromagnetic", "kind_of_order_is_decided_in_this_method": true, "net_moment_μB_per_formula_unit": 0.0, "site_moments_μB": {"Cu2": [0.44, -0.44], "Am": [5.39, -5.39]}, "with_spin_orbit": {"sizes_of_spin_moments_μB": {"Cu": {"from": 0.0, "to": 0.4}, "Am": 5.15}}, "without_it_on_the_same_k_points": {"sizes_of_spin_moments_μB": {"Cu": {"from": 0.0, "to": 0.44}, "Am": 5.39}}, "list_of_orders": [{"order": "the ground state's order (spins opposed in half of the Am–Cu2 pairs at 3.19 Å, none of the Cu2–Cu2 pairs at 3.25 Å, all at 3.88 Å, all of the Am–Am pairs at 3.88 Å and all of the Cu2–Cu2 pairs at 8.70 Å)", "energy_meV_per_magnetic_atom": -71}, {"order": "spins opposed in half of the Am–Cu2 pairs at 3.19 Å, none of the Cu2–Cu2 pairs at 3.25 Å, all at 3.88 Å, all of the Am–Am pairs at 3.88 Å and none of the Cu2–Cu2 pairs at 8.70 Å", "energy_meV_per_magnetic_atom": -70}, {"order": "spins opposed in half of the Am–Cu2 pairs at 3.19 Å, all of the Cu2–Cu2 pairs at 3.25 Å, all at 3.88 Å, all of the Am–Am pairs at 3.88 Å and none of the Cu2–Cu2 pairs at 8.70 Å", "energy_meV_per_magnetic_atom": -69}, {"order": "parallel spins (0.1 μB on Cu)", "energy_meV_per_magnetic_atom": 0}]}, "ground_state": {"method": "r²SCAN", "program": "dft", "energy_above_hull_meV_per_atom": 18}, "notes_on_the_results": {"notes": ["By their coarse meshes of k-points, the list's energies can be several meV off.", "Spins are opposed in all of the Am–Am pairs at 3.88 Å and in none at 5.49 Å. The spins form alternating (111) layers, 2.7 Å apart. The pairs that O bridges at over 140° are Cu–O–Cu at 3.88 Å (170°), all opposed.", "This is the lowest state found from 16 collinear starts. The list's distances and energies, per Am, are from rougher runs with fewer k-points, on the structure relaxed from parallel spins. With the two compared states relaxed and with the full k-points, this state lies 74 meV per Am below parallel spins. The list leaves out further states, from 0.0 up.", "Spin–orbit coupling takes the ground state's density of states at the Fermi level from 0.16 to 0.24 per eV per atom."]}}